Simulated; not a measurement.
{"material": "amorphous Nd₀.₆B₀.₄O₁.₀₉N₀.₂₇ on GaN", "family": "amorphous insulators on GaN and silicon carbide", "design": {"channel": "GaN", "host": "Nd", "guest": "B", "share": 0.4, "nitrogen": 0.2}, "what": "one periodic stack of amorphous Nd₀.₆B₀.₄O₁.₀₉N₀.₂₇ and GaN(0001), with two interfaces", "formula": "Ga120Nd29B19H18N134O60", "method": "Quenched from the melt with the learned potential PET-MAD, and partly relaxed in r²SCAN (our DFT code) with the channel's inner planes held. The barriers use this stack's line-up, HSE06 edges for the channel, and dielectric-dependent PBE0 edges for the vibrating glass. The channel is two mirrored halves, whose backs are capped with hydrogen and face each other across a gap.", "check_against_measurements": {"summary": "Barriers for holes were compared with 18 photoemission values from three groups, mostly of simple oxides on GaN. A change of insulator within one group's values was 0.63 eV off, against 1.03 eV for predicting no change, but among the metal oxides alone it was hardly better than predicting no change. Barriers for electrons failed the same check (1.6 eV off, no better than no change), and oxynitrides, the interface's own dipole and the other properties are unchecked.", "properties": {"barrier for holes": {"bar": "missed, with an error in a change of 0.63 eV, where 0.5 was allowed and predicting no change gives 1.03", "least_change_taken_as_resolved": "0.65 eV"}}, "failed": {"barrier for electrons": "an error in a change of 1.63 eV, against a bar of 0.50 and 1.60 for predicting no change"}}, "known_limit": "Against 12 measured cases on GaN and SiC, ten of this method's conduction edges were within about 0.8 eV, as often high as low. MgO's was about 3 eV too low, and that of an oxide of Al and Ti 1.5 eV too high. So a change in the barrier for electrons between insulators was no better than predicting none. Where our DFT code holds a lanthanide's 4f shell in the core, it uses pslibrary's PAW files with an added f projector. That projector was set by agreement with VASP, so a repeat in VASP isn't wholly independent.", "caveats": ["The learned potential treated Nd as La. DFT has Nd with its 4f shell in the core, so the edges leave out any 4f levels.", "By our own rule, a cell is partly crystallised if its cations' strongest Bragg peak is over half a perfect crystal's. Glassy ones have 0.15 to 0.4 of it, and some lie between.", "The hybrid's gaps of these glasses can miss those of real films by about 2 eV either way. Silica's is 9.9 eV against a measured 8.9 (Afanas'ev and Stesmans, 2000), and MgO's barriers on GaN are 2.3 eV for holes and 0.1 for electrons, against a measured 1.2 and 2.8 (Supardan and colleagues, 2019)."], "quench_ps": 14.1, "partly_crystallised": false, "strongest_bragg_peak_of_the_cations": 0.381, "barriers_ev": {"electrons": 1.335, "holes": 0.701}, "r2scan_gap_at_one_k_point_ev": 2.11, "largest_force_left_ev_angstrom": 0.168, "structure_from_learned_potential": {"lattice_angstrom": [[9.567, 5.524, 0.0], [-9.567, 5.524, 0.0], [0.0, 0.0, 46.719]], "sites_fractional": [["Ga", 0.9908, 0.4978, 0.6022], ["Ga", 0.1651, 0.8348, 0.6012], ["Ga", 0.9899, 0.9916, 0.6002], ["Ga", 0.1691, 0.3329, 0.6013], ["Ga", 0.3279, 0.6668, 0.6021], ["Ga", 0.3325, 0.1613, 0.5911], ["Ga", 0.4983, 0.4948, 0.6004], ["Ga", 0.6644, 0.828, 0.5999], ["Ga", 0.5076, 0.9989, 0.5992], ["Ga", 0.6576, 0.3201, 0.6026], ["Ga", 0.827, 0.66, 0.5985], ["Ga", 0.8381, 0.1703, 0.6011], ["N", 0.1607, 0.6659, 0.5883], ["N", 0.3368, 0.9956, 0.5861], ["N", 0.1617, 0.1594, 0.5876], ["N", 0.3329, 0.5011, 0.5876], ["N", 0.4974, 0.8286, 0.587], ["N", 0.498, 0.3298, 0.5854], ["N", 0.6615, 0.6605, 0.5855], ["N", 0.831, 0.9999, 0.5865], ["N", 0.6706, 0.1653, 0.586], ["N", 0.822, 0.4906, 0.5874], ["N", 0.996, 0.8284, 0.586], ["N", 0.0045, 0.3371, 0.5874], ["Ga", 0.1657, 0.6659, 0.5458], ["Ga", 0.3338, 0.9968, 0.5437], ["Ga", 0.1636, 0.1661, 0.5441], ["Ga", 0.3335, 0.5008, 0.5456], ["Ga", 0.4997, 0.832, 0.5451], ["Ga", 0.5029, 0.3358, 0.5437], ["Ga", 0.6661, 0.6661, 0.5444], ["Ga", 0.8326, 0.0003, 0.5449], ["Ga", 0.6679, 0.1673, 0.5448], ["Ga", 0.832, 0.4985, 0.5453], ["Ga", 0.9995, 0.8326, 0.5446], ["Ga", 0.0003, 0.3342, 0.5455], ["N", 0.0, 0.5, 0.5313], ["N", 0.1667, 0.8333, 0.5313], ["N", 0.0, 0.0, 0.5313], ["N", 0.1667, 0.3333, 0.5313], ["N", 0.3333, 0.6667, 0.5313], ["N", 0.3333, 0.1667, 0.5313], ["N", 0.5, 0.5, 0.5313], ["N", 0.6667, 0.8333, 0.5313], ["N", 0.5, 0.0, 0.5313], ["N", 0.6667, 0.3333, 0.5313], ["N", 0.8333, 0.6667, 0.5313], ["N", 0.8333, 0.1667, 0.5313], ["Ga", 0.0, 0.5, 0.4894], ["Ga", 0.1667, 0.8333, 0.4894], ["Ga", 0.0, 0.0, 0.4894], ["Ga", 0.1667, 0.3333, 0.4894], ["Ga", 0.3333, 0.6667, 0.4894], ["Ga", 0.3333, 0.1667, 0.4894], ["Ga", 0.5, 0.5, 0.4894], ["Ga", 0.6667, 0.8333, 0.4894], ["Ga", 0.5, 0.0, 0.4894], ["Ga", 0.6667, 0.3333, 0.4894], ["Ga", 0.8333, 0.6667, 0.4894], ["Ga", 0.8333, 0.1667, 0.4894], ["N", 0.1667, 0.6667, 0.4757], ["N", 0.3333, 1.0, 0.4757], ["N", 0.1667, 0.1667, 0.4757], ["N", 0.3333, 0.5, 0.4757], ["N", 0.5, 0.8333, 0.4757], ["N", 0.5, 0.3333, 0.4757], ["N", 0.6667, 0.6667, 0.4757], ["N", 0.8333, 1.0, 0.4757], ["N", 0.6667, 0.1667, 0.4757], ["N", 0.8333, 0.5, 0.4757], ["N", 0.0, 0.8333, 0.4757], ["N", 1.0, 0.3333, 0.4757], ["Ga", 0.1667, 0.6667, 0.4338], ["Ga", 0.3333, 1.0, 0.4338], ["Ga", 0.1667, 0.1667, 0.4338], ["Ga", 0.3333, 0.5, 0.4338], ["Ga", 0.5, 0.8333, 0.4338], ["Ga", 0.5, 0.3333, 0.4338], ["Ga", 0.6667, 0.6667, 0.4338], ["Ga", 0.8333, 1.0, 0.4338], ["Ga", 0.6667, 0.1667, 0.4338], ["Ga", 0.8333, 0.5, 0.4338], ["Ga", 0.0, 0.8333, 0.4338], ["Ga", 1.0, 0.3333, 0.4338], ["N", 0.0, 0.5, 0.4201], ["N", 0.1667, 0.8333, 0.4201], ["N", 0.0, 0.0, 0.4201], ["N", 0.1667, 0.3333, 0.4201], ["N", 0.3333, 0.6667, 0.4201], ["N", 0.3333, 0.1667, 0.4201], ["N", 0.5, 0.5, 0.4201], ["N", 0.6667, 0.8333, 0.4201], ["N", 0.5, 0.0, 0.4201], ["N", 0.6667, 0.3333, 0.4201], ["N", 0.8333, 0.6667, 0.4201], ["N", 0.8333, 0.1667, 0.4201], ["Ga", 0.0, 0.5, 0.3782], ["Ga", 0.1667, 0.8333, 0.3782], ["Ga", 0.0, 0.0, 0.3782], ["Ga", 0.1667, 0.3333, 0.3782], ["Ga", 0.3333, 0.6667, 0.3782], ["Ga", 0.3333, 0.1667, 0.3782], ["Ga", 0.5, 0.5, 0.3782], ["Ga", 0.6667, 0.8333, 0.3782], ["Ga", 0.5, 0.0, 0.3782], ["Ga", 0.6667, 0.3333, 0.3782], ["Ga", 0.8333, 0.6667, 0.3782], ["Ga", 0.8333, 0.1667, 0.3782], ["N", 0.1667, 0.6667, 0.3645], ["N", 0.3333, 1.0, 0.3645], ["N", 0.1667, 0.1667, 0.3645], ["N", 0.3333, 0.5, 0.3645], ["N", 0.5, 0.8333, 0.3645], ["N", 0.5, 0.3333, 0.3645], ["N", 0.6667, 0.6667, 0.3645], ["N", 0.8333, 1.0, 0.3645], ["N", 0.6667, 0.1667, 0.3645], ["N", 0.8333, 0.5, 0.3645], ["N", 0.0, 0.8333, 0.3645], ["N", 1.0, 0.3333, 0.3645], ["H", 0.3333, 1.0, 0.3427], ["H", 0.1667, 0.1667, 0.3427], ["H", 0.3333, 0.5, 0.3427], ["H", 0.5, 0.8333, 0.3427], ["H", 0.6667, 0.6667, 0.3427], ["H", 0.6667, 0.1667, 0.3427], ["H", 0.8333, 0.5, 0.3427], ["H", 0.0, 0.8333, 0.3427], ["H", 1.0, 0.3333, 0.3427], ["Ga", 0.0046, 0.4928, 0.0013], ["Ga", 0.1622, 0.8245, 0.0022], ["Ga", 0.0006, 0.9944, 0.004], ["Ga", 0.1682, 0.3261, 0.9989], ["Ga", 0.3332, 0.6621, 0.002], ["Ga", 0.328, 0.1554, 0.9968], ["Ga", 0.5011, 0.5029, 0.9982], ["Ga", 0.6645, 0.8304, 0.9993], ["Ga", 0.5, 0.9976, 0.9999], ["Ga", 0.6637, 0.3288, 0.9976], ["Ga", 0.8266, 0.6645, 0.0022], ["Ga", 0.8343, 0.1656, 0.9991], ["N", 0.1657, 0.662, 0.0147], ["N", 0.33, 0.9936, 0.0129], ["N", 0.1688, 0.1615, 0.0137], ["N", 0.3325, 0.4935, 0.0136], ["N", 0.4996, 0.8319, 0.0142], ["N", 0.4962, 0.3287, 0.0109], ["N", 0.6625, 0.6647, 0.0146], ["N", 0.8328, 0.9974, 0.0131], ["N", 0.6672, 0.1663, 0.0129], ["N", 0.8326, 0.4958, 0.012], ["N", 0.9978, 0.8268, 0.0163], ["N", 0.0022, 0.3264, 0.0141], ["Ga", 0.1667, 0.6661, 0.0563], ["Ga", 0.3333, 0.0001, 0.0552], ["Ga", 0.1683, 0.1672, 0.0556], ["Ga", 0.3335, 0.4986, 0.0554], ["Ga", 0.5003, 0.8336, 0.0556], ["Ga", 0.4994, 0.3327, 0.0541], ["Ga", 0.6654, 0.6664, 0.0559], ["Ga", 0.8325, 0.9997, 0.0555], ["Ga", 0.6671, 0.1671, 0.055], ["Ga", 0.8329, 0.4989, 0.0551], ["Ga", 0.9999, 0.8323, 0.0572], ["Ga", 0.0006, 0.3318, 0.0556], ["N", 0.0, 0.5, 0.0693], ["N", 0.1667, 0.8333, 0.0693], ["N", 0.0, 0.0, 0.0693], ["N", 0.1667, 0.3333, 0.0693], ["N", 0.3333, 0.6667, 0.0693], ["N", 0.3333, 0.1667, 0.0693], ["N", 0.5, 0.5, 0.0693], ["N", 0.6667, 0.8333, 0.0693], ["N", 0.5, 0.0, 0.0693], ["N", 0.6667, 0.3333, 0.0693], ["N", 0.8333, 0.6667, 0.0693], ["N", 0.8333, 0.1667, 0.0693], ["Ga", 0.0, 0.5, 0.1112], ["Ga", 0.1667, 0.8333, 0.1112], ["Ga", 0.0, 0.0, 0.1112], ["Ga", 0.1667, 0.3333, 0.1112], ["Ga", 0.3333, 0.6667, 0.1112], ["Ga", 0.3333, 0.1667, 0.1112], ["Ga", 0.5, 0.5, 0.1112], ["Ga", 0.6667, 0.8333, 0.1112], ["Ga", 0.5, 0.0, 0.1112], ["Ga", 0.6667, 0.3333, 0.1112], ["Ga", 0.8333, 0.6667, 0.1112], ["Ga", 0.8333, 0.1667, 0.1112], ["N", 0.1667, 0.6667, 0.1249], ["N", 0.3333, 1.0, 0.1249], ["N", 0.1667, 0.1667, 0.1249], ["N", 0.3333, 0.5, 0.1249], ["N", 0.5, 0.8333, 0.1249], ["N", 0.5, 0.3333, 0.1249], ["N", 0.6667, 0.6667, 0.1249], ["N", 0.8333, 1.0, 0.1249], ["N", 0.6667, 0.1667, 0.1249], ["N", 0.8333, 0.5, 0.1249], ["N", 0.0, 0.8333, 0.1249], ["N", 1.0, 0.3333, 0.1249], ["Ga", 0.1667, 0.6667, 0.1668], ["Ga", 0.3333, 1.0, 0.1668], ["Ga", 0.1667, 0.1667, 0.1668], ["Ga", 0.3333, 0.5, 0.1668], ["Ga", 0.5, 0.8333, 0.1668], ["Ga", 0.5, 0.3333, 0.1668], ["Ga", 0.6667, 0.6667, 0.1668], ["Ga", 0.8333, 1.0, 0.1668], ["Ga", 0.6667, 0.1667, 0.1668], ["Ga", 0.8333, 0.5, 0.1668], ["Ga", 0.0, 0.8333, 0.1668], ["Ga", 1.0, 0.3333, 0.1668], ["N", 0.0, 0.5, 0.1805], ["N", 0.1667, 0.8333, 0.1805], ["N", 0.0, 0.0, 0.1805], ["N", 0.1667, 0.3333, 0.1805], ["N", 0.3333, 0.6667, 0.1805], ["N", 0.3333, 0.1667, 0.1805], ["N", 0.5, 0.5, 0.1805], ["N", 0.6667, 0.8333, 0.1805], ["N", 0.5, 0.0, 0.1805], ["N", 0.6667, 0.3333, 0.1805], ["N", 0.8333, 0.6667, 0.1805], ["N", 0.8333, 0.1667, 0.1805], ["Ga", 0.0, 0.5, 0.2224], ["Ga", 0.1667, 0.8333, 0.2224], ["Ga", 0.0, 0.0, 0.2224], ["Ga", 0.1667, 0.3333, 0.2224], ["Ga", 0.3333, 0.6667, 0.2224], ["Ga", 0.3333, 0.1667, 0.2224], ["Ga", 0.5, 0.5, 0.2224], ["Ga", 0.6667, 0.8333, 0.2224], ["Ga", 0.5, 0.0, 0.2224], ["Ga", 0.6667, 0.3333, 0.2224], ["Ga", 0.8333, 0.6667, 0.2224], ["Ga", 0.8333, 0.1667, 0.2224], ["N", 0.1667, 0.6667, 0.2361], ["N", 0.3333, 1.0, 0.2361], ["N", 0.1667, 0.1667, 0.2361], ["N", 0.3333, 0.5, 0.2361], ["N", 0.5, 0.8333, 0.2361], ["N", 0.5, 0.3333, 0.2361], ["N", 0.6667, 0.6667, 0.2361], ["N", 0.8333, 1.0, 0.2361], ["N", 0.6667, 0.1667, 0.2361], ["N", 0.8333, 0.5, 0.2361], ["N", 0.0, 0.8333, 0.2361], ["N", 1.0, 0.3333, 0.2361], ["H", 0.3333, 1.0, 0.2579], ["H", 0.1667, 0.1667, 0.2579], ["H", 0.3333, 0.5, 0.2579], ["H", 0.5, 0.8333, 0.2579], ["H", 0.6667, 0.6667, 0.2579], ["H", 0.6667, 0.1667, 0.2579], ["H", 0.8333, 0.5, 0.2579], ["H", 0.0, 0.8333, 0.2579], ["H", 1.0, 0.3333, 0.2579], ["O", 0.4724, 0.838, 0.7862], ["N", 0.8462, 0.7064, 0.9616], ["O", 0.4993, 0.3503, 0.6987], ["O", 0.4918, 0.4655, 0.6392], ["Nd", 0.9167, 0.0657, 0.7916], ["N", 0.4226, 0.6042, 0.9], ["Nd", 0.7279, 0.0099, 0.6704], ["B", 0.5286, 0.1316, 0.6509], ["O", 0.4894, 0.5448, 0.7876], ["O", 0.671, 0.8579, 0.81], ["O", 0.5015, 0.0038, 0.9606], ["N", 0.6002, 0.272, 0.6412], ["O", 0.6545, 0.8305, 0.9604], ["O", 0.6977, 0.3248, 0.7306], ["Nd", 0.153, 0.2029, 0.8641], ["O", 0.0187, 0.9583, 0.9638], ["Nd", 0.3231, 0.2332, 0.6643], ["Nd", 0.0703, 0.9117, 0.7302], ["N", 0.563, 0.1604, 0.7861], ["N", 0.9161, 0.1905, 0.7041], ["O", 0.0585, 0.4837, 0.8492], ["O", 0.731, 0.9714, 0.9101], ["O", 0.9537, 0.4881, 0.6408], ["B", 0.5401, 0.8538, 0.8126], ["Nd", 0.4608, 0.8183, 0.9332], ["O", 0.8629, 0.4745, 0.792], ["O", 0.6666, 0.3394, 0.9564], ["Nd", 0.7364, 0.9828, 0.8608], ["B", 0.9119, 0.0937, 0.722], ["Nd", 0.911, 0.3525, 0.7449], ["O", 0.1174, 0.0286, 0.7786], ["N", 0.8818, 0.9819, 0.738], ["O", 0.0199, 0.6261, 0.7427], ["Nd", 0.301, 0.832, 0.6793], ["N", 0.1754, 0.8943, 0.6404], ["O", 0.0173, 0.4793, 0.962], ["Nd", 0.229, 0.7431, 0.7769], ["O", 0.0419, 0.7036, 0.8097], ["O", 0.5307, 0.0134, 0.6392], ["B", 0.4675, 0.3392, 0.8611], ["Nd", 0.6392, 0.6333, 0.8301], ["O", 0.3232, 0.6514, 0.9632], ["N", 0.3386, 0.4326, 0.706], ["O", 0.4215, 0.336, 0.7463], ["O", 0.0994, 0.7953, 0.9618], ["O", 0.8104, 0.5763, 0.856], ["O", 0.2185, 0.7075, 0.9099], ["B", 0.0648, 0.9067, 0.6446], ["O", 0.6868, 0.4958, 0.9019], ["O", 0.1705, 0.3024, 0.9595], ["O", 0.3253, 0.1367, 0.9566], ["O", 0.2221, 0.8873, 0.8648], ["Nd", 0.1818, 0.4798, 0.9312], ["O", 0.9545, 0.4883, 0.7006], ["B", 0.1164, 0.4433, 0.8276], ["Nd", 0.679, 0.483, 0.7586], ["Nd", 0.2554, 0.3518, 0.7865], ["Nd", 0.2267, 0.9386, 0.9191], ["O", 0.5601, 0.3329, 0.843], ["O", 0.3938, 0.2355, 0.8814], ["Nd", 0.4719, 0.6216, 0.6658], ["Nd", 0.4607, 0.3357, 0.9338], ["O", 0.8145, 0.6592, 0.7968], ["O", 0.8122, 0.6771, 0.6394], ["O", 0.7508, 0.1556, 0.8148], ["Nd", 0.9942, 0.8357, 0.8548], ["O", 0.4517, 0.0041, 0.9033], ["Nd", 0.9765, 0.1045, 0.9336], ["O", 0.3269, 0.6833, 0.6418], ["O", 0.738, 0.1141, 0.7657], ["N", 0.4896, 0.8692, 0.8397], ["N", 0.2992, 0.987, 0.7993], ["O", 0.217, 0.5414, 0.8098], ["N", 0.6146, 0.6599, 0.7453], ["O", 0.6555, 0.7733, 0.6992], ["O", 0.0636, 0.7358, 0.6963], ["O", 0.0797, 0.3044, 0.8251], ["B", 0.6781, 0.6882, 0.7173], ["O", 0.7053, 0.1895, 0.8749], ["B", 0.7972, 0.5873, 0.8851], ["Nd", 0.2648, 0.7021, 0.8624], ["O", 0.0486, 0.2746, 0.7658], ["B", 0.9858, 0.8199, 0.9626], ["B", 0.4182, 0.3745, 0.7183], ["O", 0.0783, 0.0077, 0.896], ["Nd", 0.047, 0.3778, 0.6673], ["N", 0.6889, 0.815, 0.6396], ["B", 0.4226, 0.5227, 0.8798], ["B", 0.4902, 0.5947, 0.7607], ["Nd", 0.7583, 0.477, 0.6711], ["B", 0.0161, 0.6202, 0.7132], ["O", 0.1873, 0.3218, 0.6403], ["O", 0.5225, 0.524, 0.9585], ["O", 0.2518, 0.1674, 0.8177], ["Nd", 0.4652, 0.1306, 0.7249], ["O", 0.0675, 0.279, 0.8996], ["O", 0.913, 0.6927, 0.8991], ["Nd", 0.4589, 0.0716, 0.8558], ["N", 0.4238, 0.4454, 0.8574], ["Nd", 0.6745, 0.1538, 0.9274], ["Nd", 0.6973, 0.7264, 0.924], ["Nd", 0.6124, 0.8883, 0.7428], ["B", 0.9113, 0.6145, 0.7997], ["B", 0.3199, 0.5372, 0.7196], ["O", 0.2261, 0.0867, 0.7042], ["O", 0.9549, 0.0158, 0.8394], ["B", 0.2179, 0.0597, 0.7989], ["O", 0.8622, 0.1857, 0.6401], ["N", 0.956, 0.9318, 0.6423], ["Nd", 0.8821, 0.541, 0.94], ["O", 0.2818, 0.6172, 0.7042], ["O", 0.7369, 0.7708, 0.8693], ["O", 0.8401, 0.1706, 0.9595], ["O", 0.3591, 0.5737, 0.7495], ["O", 0.2867, 0.8986, 0.7375], ["B", 0.4327, 0.0704, 0.7929], ["Nd", 0.8088, 0.3643, 0.8426], ["B", 0.6825, 0.1406, 0.7896], ["O", 0.7551, 0.6261, 0.7106], ["O", 0.4348, 0.0931, 0.6735], ["O", 0.5393, 0.9578, 0.7037], ["B", 0.8116, 0.8043, 0.642]]}, "structure_after_r2scan": {"lattice_angstrom": [[9.567, 5.524, 0.0], [-9.567, 5.524, 0.0], [0.0, 0.0, 46.719]], "sites_fractional": [["Ga", 0.993, 0.5013, 0.6036], ["Ga", 0.1679, 0.837, 0.6017], ["Ga", 0.994, 0.9963, 0.601], ["Ga", 0.1721, 0.3367, 0.6022], ["Ga", 0.3326, 0.6718, 0.6034], ["Ga", 0.3352, 0.1643, 0.5918], ["Ga", 0.5002, 0.5008, 0.6007], ["Ga", 0.6693, 0.8338, 0.6012], ["Ga", 0.511, 0.0036, 0.6005], ["Ga", 0.6628, 0.3268, 0.6042], ["Ga", 0.8292, 0.6634, 0.6005], ["Ga", 0.8407, 0.1737, 0.6018], ["N", 0.1642, 0.6683, 0.5889], ["N", 0.3398, 0.9985, 0.5865], ["N", 0.1647, 0.1633, 0.5877], ["N", 0.3342, 0.5053, 0.5877], ["N", 0.5019, 0.8338, 0.5877], ["N", 0.5009, 0.334, 0.5862], ["N", 0.6659, 0.6659, 0.5862], ["N", 0.8352, 0.0042, 0.5869], ["N", 0.6731, 0.1699, 0.5868], ["N", 0.8258, 0.4959, 0.5881], ["N", 0.9986, 0.8313, 0.5867], ["N", 0.0069, 0.3406, 0.5879], ["Ga", 0.166, 0.6659, 0.5463], ["Ga", 0.3342, 0.9971, 0.5441], ["Ga", 0.1638, 0.1664, 0.5445], ["Ga", 0.3334, 0.5014, 0.5459], ["Ga", 0.5003, 0.8327, 0.5456], ["Ga", 0.5034, 0.3364, 0.5443], ["Ga", 0.6669, 0.6669, 0.545], ["Ga", 0.8331, 0.0009, 0.5453], ["Ga", 0.6683, 0.1679, 0.5454], ["Ga", 0.8323, 0.4993, 0.546], ["Ga", 0.9994, 0.8325, 0.5452], ["Ga", 0.0008, 0.3348, 0.546], ["N", 0.0, 0.5, 0.5313], ["N", 0.1667, 0.8333, 0.5313], ["N", 0.0, 0.0, 0.5313], ["N", 0.1667, 0.3333, 0.5313], ["N", 0.3333, 0.6667, 0.5313], ["N", 0.3333, 0.1667, 0.5313], ["N", 0.5, 0.5, 0.5313], ["N", 0.6667, 0.8333, 0.5313], ["N", 0.5, 0.0, 0.5313], ["N", 0.6667, 0.3333, 0.5313], ["N", 0.8333, 0.6667, 0.5313], ["N", 0.8333, 0.1667, 0.5313], ["Ga", 0.0, 0.5, 0.4894], ["Ga", 0.1667, 0.8333, 0.4894], ["Ga", 0.0, 0.0, 0.4894], ["Ga", 0.1667, 0.3333, 0.4894], ["Ga", 0.3333, 0.6667, 0.4894], ["Ga", 0.3333, 0.1667, 0.4894], ["Ga", 0.5, 0.5, 0.4894], ["Ga", 0.6667, 0.8333, 0.4894], ["Ga", 0.5, 0.0, 0.4894], ["Ga", 0.6667, 0.3333, 0.4894], ["Ga", 0.8333, 0.6667, 0.4894], ["Ga", 0.8333, 0.1667, 0.4894], ["N", 0.1667, 0.6667, 0.4757], ["N", 0.3333, 1.0, 0.4757], ["N", 0.1667, 0.1667, 0.4757], ["N", 0.3333, 0.5, 0.4757], ["N", 0.5, 0.8333, 0.4757], ["N", 0.5, 0.3333, 0.4757], ["N", 0.6667, 0.6667, 0.4757], ["N", 0.8333, 1.0, 0.4757], ["N", 0.6667, 0.1667, 0.4757], ["N", 0.8333, 0.5, 0.4757], ["N", 0.0, 0.8333, 0.4757], ["N", 1.0, 0.3333, 0.4757], ["Ga", 0.1667, 0.6667, 0.4338], ["Ga", 0.3333, 1.0, 0.4338], ["Ga", 0.1667, 0.1667, 0.4338], ["Ga", 0.3333, 0.5, 0.4338], ["Ga", 0.5, 0.8333, 0.4338], ["Ga", 0.5, 0.3333, 0.4338], ["Ga", 0.6667, 0.6667, 0.4338], ["Ga", 0.8333, 1.0, 0.4338], ["Ga", 0.6667, 0.1667, 0.4338], ["Ga", 0.8333, 0.5, 0.4338], ["Ga", 0.0, 0.8333, 0.4338], ["Ga", 1.0, 0.3333, 0.4338], ["N", 0.0, 0.5, 0.4201], ["N", 0.1667, 0.8333, 0.4201], ["N", 0.0, 0.0, 0.4201], ["N", 0.1667, 0.3333, 0.4201], ["N", 0.3333, 0.6667, 0.4201], ["N", 0.3333, 0.1667, 0.4201], ["N", 0.5, 0.5, 0.4201], ["N", 0.6667, 0.8333, 0.4201], ["N", 0.5, 0.0, 0.4201], ["N", 0.6667, 0.3333, 0.4201], ["N", 0.8333, 0.6667, 0.4201], ["N", 0.8333, 0.1667, 0.4201], ["Ga", 0.0, 0.5, 0.3782], ["Ga", 0.1667, 0.8333, 0.3782], ["Ga", 0.0, 0.0, 0.3782], ["Ga", 0.1667, 0.3333, 0.3782], ["Ga", 0.3333, 0.6667, 0.3782], ["Ga", 0.3333, 0.1667, 0.3782], ["Ga", 0.5, 0.5, 0.3782], ["Ga", 0.6667, 0.8333, 0.3782], ["Ga", 0.5, 0.0, 0.3782], ["Ga", 0.6667, 0.3333, 0.3782], ["Ga", 0.8333, 0.6667, 0.3782], ["Ga", 0.8333, 0.1667, 0.3782], ["N", 0.1667, 0.6667, 0.3645], ["N", 0.3333, 1.0, 0.3645], ["N", 0.1667, 0.1667, 0.3645], ["N", 0.3333, 0.5, 0.3645], ["N", 0.5, 0.8333, 0.3645], ["N", 0.5, 0.3333, 0.3645], ["N", 0.6667, 0.6667, 0.3645], ["N", 0.8333, 1.0, 0.3645], ["N", 0.6667, 0.1667, 0.3645], ["N", 0.8333, 0.5, 0.3645], ["N", 0.0, 0.8333, 0.3645], ["N", 1.0, 0.3333, 0.3645], ["H", 0.3333, 1.0, 0.3427], ["H", 0.1667, 0.1667, 0.3427], ["H", 0.3333, 0.5, 0.3427], ["H", 0.5, 0.8333, 0.3427], ["H", 0.6667, 0.6667, 0.3427], ["H", 0.6667, 0.1667, 0.3427], ["H", 0.8333, 0.5, 0.3427], ["H", 0.0, 0.8333, 0.3427], ["H", 1.0, 0.3333, 0.3427], ["Ga", 0.005, 0.4955, 0.9998], ["Ga", 0.1618, 0.8274, 0.0013], ["Ga", 0.9989, 0.9969, 0.0038], ["Ga", 0.1686, 0.3315, 0.9991], ["Ga", 0.3353, 0.6669, 0.001], ["Ga", 0.328, 0.1592, 0.9959], ["Ga", 0.5004, 0.5023, 0.9967], ["Ga", 0.6614, 0.8309, 0.9985], ["Ga", 0.5015, 0.9998, 0.9994], ["Ga", 0.6657, 0.3314, 0.9972], ["Ga", 0.8257, 0.6671, 0.0017], ["Ga", 0.8341, 0.1661, 0.9986], ["N", 0.1656, 0.6647, 0.0141], ["N", 0.3302, 0.9966, 0.0123], ["N", 0.1682, 0.1645, 0.0133], ["N", 0.3344, 0.4977, 0.0131], ["N", 0.4997, 0.8348, 0.0144], ["N", 0.4971, 0.3297, 0.0106], ["N", 0.6605, 0.6648, 0.0141], ["N", 0.8308, 0.9975, 0.0132], ["N", 0.6687, 0.1691, 0.0128], ["N", 0.8337, 0.4988, 0.0117], ["N", 0.9981, 0.8297, 0.0159], ["N", 0.0014, 0.3296, 0.0138], ["Ga", 0.1666, 0.6664, 0.0557], ["Ga", 0.3333, 0.0003, 0.0547], ["Ga", 0.1683, 0.1675, 0.0553], ["Ga", 0.3341, 0.4995, 0.0549], ["Ga", 0.5003, 0.8338, 0.0555], ["Ga", 0.4995, 0.333, 0.0537], ["Ga", 0.6648, 0.6664, 0.0554], ["Ga", 0.8318, 0.9996, 0.0553], ["Ga", 0.6671, 0.1675, 0.0548], ["Ga", 0.8331, 0.4991, 0.0547], ["Ga", 0.9999, 0.8325, 0.0568], ["Ga", 0.0003, 0.3325, 0.0553], ["N", 0.0, 0.5, 0.0693], ["N", 0.1667, 0.8333, 0.0693], ["N", 0.0, 0.0, 0.0693], ["N", 0.1667, 0.3333, 0.0693], ["N", 0.3333, 0.6667, 0.0693], ["N", 0.3333, 0.1667, 0.0693], ["N", 0.5, 0.5, 0.0693], ["N", 0.6667, 0.8333, 0.0693], ["N", 0.5, 0.0, 0.0693], ["N", 0.6667, 0.3333, 0.0693], ["N", 0.8333, 0.6667, 0.0693], ["N", 0.8333, 0.1667, 0.0693], ["Ga", 0.0, 0.5, 0.1112], ["Ga", 0.1667, 0.8333, 0.1112], ["Ga", 0.0, 0.0, 0.1112], ["Ga", 0.1667, 0.3333, 0.1112], ["Ga", 0.3333, 0.6667, 0.1112], ["Ga", 0.3333, 0.1667, 0.1112], ["Ga", 0.5, 0.5, 0.1112], ["Ga", 0.6667, 0.8333, 0.1112], ["Ga", 0.5, 0.0, 0.1112], ["Ga", 0.6667, 0.3333, 0.1112], ["Ga", 0.8333, 0.6667, 0.1112], ["Ga", 0.8333, 0.1667, 0.1112], ["N", 0.1667, 0.6667, 0.1249], ["N", 0.3333, 1.0, 0.1249], ["N", 0.1667, 0.1667, 0.1249], ["N", 0.3333, 0.5, 0.1249], ["N", 0.5, 0.8333, 0.1249], ["N", 0.5, 0.3333, 0.1249], ["N", 0.6667, 0.6667, 0.1249], ["N", 0.8333, 1.0, 0.1249], ["N", 0.6667, 0.1667, 0.1249], ["N", 0.8333, 0.5, 0.1249], ["N", 0.0, 0.8333, 0.1249], ["N", 1.0, 0.3333, 0.1249], ["Ga", 0.1667, 0.6667, 0.1668], ["Ga", 0.3333, 1.0, 0.1668], ["Ga", 0.1667, 0.1667, 0.1668], ["Ga", 0.3333, 0.5, 0.1668], ["Ga", 0.5, 0.8333, 0.1668], ["Ga", 0.5, 0.3333, 0.1668], ["Ga", 0.6667, 0.6667, 0.1668], ["Ga", 0.8333, 1.0, 0.1668], ["Ga", 0.6667, 0.1667, 0.1668], ["Ga", 0.8333, 0.5, 0.1668], ["Ga", 0.0, 0.8333, 0.1668], ["Ga", 1.0, 0.3333, 0.1668], ["N", 0.0, 0.5, 0.1805], ["N", 0.1667, 0.8333, 0.1805], ["N", 0.0, 0.0, 0.1805], ["N", 0.1667, 0.3333, 0.1805], ["N", 0.3333, 0.6667, 0.1805], ["N", 0.3333, 0.1667, 0.1805], ["N", 0.5, 0.5, 0.1805], ["N", 0.6667, 0.8333, 0.1805], ["N", 0.5, 0.0, 0.1805], ["N", 0.6667, 0.3333, 0.1805], ["N", 0.8333, 0.6667, 0.1805], ["N", 0.8333, 0.1667, 0.1805], ["Ga", 0.0, 0.5, 0.2224], ["Ga", 0.1667, 0.8333, 0.2224], ["Ga", 0.0, 0.0, 0.2224], ["Ga", 0.1667, 0.3333, 0.2224], ["Ga", 0.3333, 0.6667, 0.2224], ["Ga", 0.3333, 0.1667, 0.2224], ["Ga", 0.5, 0.5, 0.2224], ["Ga", 0.6667, 0.8333, 0.2224], ["Ga", 0.5, 0.0, 0.2224], ["Ga", 0.6667, 0.3333, 0.2224], ["Ga", 0.8333, 0.6667, 0.2224], ["Ga", 0.8333, 0.1667, 0.2224], ["N", 0.1667, 0.6667, 0.2361], ["N", 0.3333, 1.0, 0.2361], ["N", 0.1667, 0.1667, 0.2361], ["N", 0.3333, 0.5, 0.2361], ["N", 0.5, 0.8333, 0.2361], ["N", 0.5, 0.3333, 0.2361], ["N", 0.6667, 0.6667, 0.2361], ["N", 0.8333, 1.0, 0.2361], ["N", 0.6667, 0.1667, 0.2361], ["N", 0.8333, 0.5, 0.2361], ["N", 0.0, 0.8333, 0.2361], ["N", 1.0, 0.3333, 0.2361], ["H", 0.3333, 1.0, 0.2579], ["H", 0.1667, 0.1667, 0.2579], ["H", 0.3333, 0.5, 0.2579], ["H", 0.5, 0.8333, 0.2579], ["H", 0.6667, 0.6667, 0.2579], ["H", 0.6667, 0.1667, 0.2579], ["H", 0.8333, 0.5, 0.2579], ["H", 0.0, 0.8333, 0.2579], ["H", 1.0, 0.3333, 0.2579], ["O", 0.4804, 0.8645, 0.7867], ["N", 0.8434, 0.7106, 0.9614], ["O", 0.5323, 0.3868, 0.6962], ["O", 0.4914, 0.4842, 0.6394], ["Nd", 0.9625, 0.1085, 0.7912], ["N", 0.4314, 0.6076, 0.9028], ["Nd", 0.7351, 0.0247, 0.6725], ["B", 0.5349, 0.1462, 0.652], ["O", 0.5199, 0.5656, 0.7884], ["O", 0.657, 0.8617, 0.8152], ["O", 0.5115, 0.0124, 0.9607], ["N", 0.6112, 0.2876, 0.6431], ["O", 0.6395, 0.8245, 0.9601], ["O", 0.7383, 0.3758, 0.7261], ["Nd", 0.1514, 0.2217, 0.8639], ["O", 0.0078, 0.9628, 0.9632], ["Nd", 0.3508, 0.2682, 0.6646], ["Nd", 0.1035, 0.9598, 0.7295], ["N", 0.5809, 0.1954, 0.7774], ["N", 0.9216, 0.2096, 0.7048], ["O", 0.0429, 0.5001, 0.8531], ["O", 0.6884, 0.9573, 0.909], ["O", 0.9594, 0.4944, 0.6423], ["B", 0.5326, 0.8687, 0.8146], ["Nd", 0.4582, 0.8343, 0.9305], ["O", 0.8788, 0.5007, 0.7942], ["O", 0.6758, 0.3435, 0.9557], ["Nd", 0.7302, 0.9924, 0.8603], ["B", 0.9253, 0.1169, 0.7229], ["Nd", 0.9382, 0.3817, 0.7452], ["O", 0.1141, 0.0036, 0.7806], ["N", 0.9053, 0.0143, 0.7407], ["O", 0.0706, 0.6462, 0.7464], ["Nd", 0.3269, 0.8545, 0.679], ["N", 0.1836, 0.8939, 0.6413], ["O", 0.0185, 0.4875, 0.9604], ["Nd", 0.2473, 0.8116, 0.7804], ["O", 0.0568, 0.729, 0.8151], ["O", 0.5367, 0.0253, 0.6408], ["B", 0.4638, 0.3604, 0.8593], ["Nd", 0.6495, 0.6514, 0.8313], ["O", 0.3296, 0.6679, 0.9625], ["N", 0.3791, 0.4761, 0.706], ["O", 0.4684, 0.3756, 0.7446], ["O", 0.0986, 0.8073, 0.9608], ["O", 0.815, 0.5952, 0.8563], ["O", 0.2308, 0.7289, 0.9084], ["B", 0.0754, 0.911, 0.645], ["O", 0.7014, 0.5098, 0.9026], ["O", 0.1691, 0.3195, 0.9597], ["O", 0.3177, 0.1462, 0.9558], ["O", 0.2214, 0.9231, 0.8657], ["Nd", 0.1942, 0.5022, 0.9304], ["O", 0.0102, 0.5235, 0.7023], ["B", 0.1097, 0.4686, 0.8322], ["Nd", 0.7065, 0.5175, 0.7591], ["Nd", 0.2758, 0.4218, 0.7928], ["Nd", 0.2181, 0.9487, 0.9179], ["O", 0.5593, 0.3491, 0.8428], ["O", 0.3871, 0.2598, 0.8799], ["Nd", 0.4951, 0.6492, 0.667], ["Nd", 0.4775, 0.3305, 0.9312], ["O", 0.8309, 0.6839, 0.8002], ["O", 0.8143, 0.6825, 0.6415], ["O", 0.7146, 0.1717, 0.8176], ["Nd", 0.9871, 0.8584, 0.8561], ["O", 0.4504, 0.0519, 0.9068], ["Nd", 0.0053, 0.1343, 0.9345], ["O", 0.3427, 0.6993, 0.643], ["O", 0.773, 0.1486, 0.7699], ["N", 0.473, 0.8859, 0.8409], ["N", 0.336, 0.0593, 0.8038], ["O", 0.2192, 0.5758, 0.8169], ["N", 0.6485, 0.7013, 0.7478], ["O", 0.6799, 0.8088, 0.701], ["O", 0.1079, 0.7721, 0.7019], ["O", 0.0789, 0.3331, 0.8276], ["B", 0.705, 0.7249, 0.7192], ["O", 0.7114, 0.2034, 0.8765], ["B", 0.8105, 0.604, 0.8855], ["Nd", 0.241, 0.7302, 0.8594], ["O", 0.0831, 0.3154, 0.7669], ["B", 0.9813, 0.8265, 0.9618], ["B", 0.4564, 0.4132, 0.7172], ["O", 0.0754, 0.0295, 0.8966], ["Nd", 0.0455, 0.3761, 0.667], ["N", 0.7027, 0.8324, 0.6409], ["B", 0.425, 0.5402, 0.8793], ["B", 0.5218, 0.6242, 0.7623], ["Nd", 0.7784, 0.4916, 0.6783], ["B", 0.0667, 0.6509, 0.7168], ["O", 0.1889, 0.324, 0.6412], ["O", 0.5206, 0.5124, 0.9571], ["O", 0.2204, 0.2004, 0.8107], ["Nd", 0.4905, 0.1704, 0.724], ["O", 0.0809, 0.303, 0.8999], ["O", 0.9287, 0.7076, 0.8992], ["Nd", 0.4658, 0.0939, 0.8578], ["N", 0.4262, 0.4709, 0.8549], ["Nd", 0.6838, 0.1588, 0.9273], ["Nd", 0.6857, 0.7282, 0.9239], ["Nd", 0.6358, 0.9228, 0.7454], ["B", 0.9277, 0.6392, 0.8033], ["B", 0.3639, 0.5804, 0.721], ["O", 0.2553, 0.1407, 0.7057], ["O", 0.9539, 0.0397, 0.8406], ["B", 0.223, 0.0891, 0.7981], ["O", 0.8668, 0.1928, 0.6407], ["N", 0.9676, 0.9382, 0.6428], ["Nd", 0.8821, 0.5521, 0.9393], ["O", 0.3467, 0.6777, 0.7065], ["O", 0.7472, 0.7911, 0.8708], ["O", 0.8442, 0.1653, 0.9593], ["O", 0.3895, 0.5983, 0.7517], ["O", 0.3085, 0.9588, 0.7427], ["B", 0.4588, 0.1319, 0.791], ["Nd", 0.8019, 0.3788, 0.8432], ["B", 0.6903, 0.1711, 0.789], ["O", 0.779, 0.6588, 0.712], ["O", 0.4381, 0.1078, 0.674], ["O", 0.5632, 0.9964, 0.7062], ["B", 0.8213, 0.8137, 0.6433]]}, "definitions": "The barrier for holes is the channel's valence edge less the insulator's, and that for electrons is the insulator's conduction edge less the channel's. By our own rule, the glass's valence edge passes over one filled level for every 20 anions, which in oxides usually puts it 0.2 to 0.7 eV under the highest, and with nitrogen can put it further. Its conduction edge passes over up to as many empty levels that are spread over fewer than ten atoms.", "run_times": ["r²SCAN and HSE06 on the channel's crystal in our DFT code (4 atoms): 11 s on 16 vCPUs (Intel Xeon).", "melt, quench and vibrations of the glass with PET-MAD, 6 runs (106 atoms): 1,444 to 1,921 s each on 4 vCPUs (AMD EPYC).", "r²SCAN relaxation of the glass in our DFT code, 6 runs (106 atoms): 229 to 517 s each on 16 vCPUs (AMD EPYC, Intel Xeon).", "levels of the glass in our DFT code, once with HSE06 and twice with dielectric-dependent PBE0, 6 runs (106 atoms): 232 to 875 s each on 16 vCPUs (AMD EPYC, Intel Xeon).", "melt and quench of the insulator on the channel with PET-MAD, 10 runs (290 atoms): 1,197 to 2,632 s each on 16 vCPUs (AMD EPYC).", "r²SCAN relaxation of the stack in our DFT code, 10 runs (380 atoms): 529 to 1,975 s each on 16 vCPUs (AMD EPYC, Intel Xeon)."]}